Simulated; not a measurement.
{"material": "amorphous SiO₂/largely crystalline HfO₂ with an oxide layer of 50% Gd and 50% La", "family": "dipole layers between amorphous silica and largely crystalline hafnia", "design": {"dopant": "La", "codopant": "Gd", "share": 50}, "added_cations_1e14_per_cm2": {"Gd": 3.63, "La": 3.63}, "method": "Learned potentials made this structure. NEP89 quenched the two films, and PET-MAD relaxed them, and then, with every mass set to 25 u, melted the middle of the stack at 5000 K, held it at 3200 K for 4.5 ps, cooled it to 1400 K in 9 ps and then to 100 K, and relaxed it. r²SCAN in VASP at 420 eV (PAW, Γ point, dipole correction) then relaxed it for up to 12 steps, towards 0.12 eV/Å. Atoms tagged 0 stayed where the potentials put them, and those tagged 2 moved as one body. A threshold shift is the vacuum step of a blank, which is the same stack with a layer of HfO₂, less this stack's. The learned potential is poor for open 4f shells, so it melted Y in place of Gd, and only the DFT relaxation tells the two apart. There Gd is trivalent, with its 4f electrons held in the core, so their levels are left out of the gap. Our DFT code has no PAW file of Eu, Gd or Yb with 4f in the core, so VASP calculated these cells. The undoped ones are our DFT code's.", "check_against_measurements": "This method missed its check: for six elements, differences between mean shifts were 0.32 V off, where 0.25 was allowed and predicting no change gives 0.44. That supports a large change's direction, and not its size. The other quantities are unchecked. Measured with Gd alone, in other stacks: about −0.35 V from a cap of unknown dose, though +0.11 V without the gate's silicon overlayer (Caraveo-Frescas et al., Applied Physics Letters, 2012).", "limits": "There is no silicon channel, gate metal or fixed charge, and the layer was put at the interface by hand. The potentials have no explicit long-range electrostatics. PET-MAD's energies favour large dipoles more than r²SCAN's do, so it probably exaggerates differences between layers. The slab's free faces can set its gap. The melt's height is fixed by an assumed volume for each oxide, which the added thickness mostly repeats.", "note": "This is one small glass. Its step scatters from glass to glass by 0.6 to 1.2 V, depending on the layer, so only the mean of many is a prediction. A state's shares are of its weight inside VASP's PAW spheres, and another division would give other shares.", "zero_of_the_shifts": "The blank only adds HfO₂ to HfO₂, which should shift nothing, yet its vacuum step lies 0.26 ± 0.05 V from that of the stack with no layer, for an unknown cause. So the zero of these shifts is unsure by about that much, and those from the blank were mostly more negative than the measured ones.", "threshold_shift_of_all_cells_V": {"mean": -0.617, "standard_error": 0.077, "cells": 128, "mean_from_the_stack_with_no_layer": -0.352}, "r2SCAN": {"vacuum_step_hafnia_less_silica_eV": -1.459, "slab_gap_eV": 3.961, "highest_filled_state_shares": {"O": 0.89, "Si": 0.0, "Hf": 0.03, "La": 0.04, "Gd": 0.03}, "lowest_empty_state_shares": {"O": 0.14, "Si": 0.0, "Hf": 0.85, "La": 0.0, "Gd": 0.0}, "threshold_shift_V": -0.164, "largest_force_left_eV_per_angstrom": 0.099, "dopants": {"Gd": {"effective_coordination_number": 4.62, "oxygen_bond_angstrom": 2.228, "share_of_its_oxygens_on_Si": 0.53, "share_of_its_oxygens_on_Hf": 0.53}, "La": {"effective_coordination_number": 4.94, "oxygen_bond_angstrom": 2.406, "share_of_its_oxygens_on_Si": 0.33, "share_of_its_oxygens_on_Hf": 0.61}}, "Si_O_Si_bridges": 41, "oxygens_on_one_Si": 14, "O_O_bonds": 0}, "structure_from_the_learned_potentials": {"cell_angstrom": [10.5, 10.5, 29.0], "elements": "O Si O Si O O O Si Si Si Si O O O O O O O Si O O O O O O O O Si Si O O O Si Si Si Si O O O O O Si O Si Si O O Si O O O Si Si Si O O Si O O O O O O O O O O Si Si O O Si O O O O Hf O Hf O Hf O O O O O O O Hf O O O O Hf O Hf Hf Hf Hf Hf O O O O O O O O Hf Hf O O O O O O O O Hf Hf O O Hf O Hf O O Hf O Hf O Hf O O Hf O Hf O Hf Hf O Hf O O O O O La La O Gd O O O O Gd Gd Gd O La La O O O", "tags": "11100011011101111000110011011101001011001111000111100000000100000100000112211211111112122112122122112222121111211122211212222222211211212212112211111111111111111111", "positions_angstrom": [[8.05, 7.538, 11.337], [6.048, 2.92, 13.246], [5.24, 0.439, 11.397], [8.991, 2.382, 6.255], [5.299, 9.043, 7.155], [9.316, 6.219, 5.17], [2.574, 8.103, 16.627], [8.382, 1.544, 11.775], [4.609, 7.704, 7.738], [0.77, 5.706, 10.23], [4.856, 1.877, 10.829], [0.648, 8.13, 18.211], [9.418, 9.768, 7.517], [9.936, 1.865, 12.059], [7.317, 5.344, 9.844], [1.431, 7.21, 10.108], [4.347, 5.079, 9.479], [3.86, 3.095, 8.043], [1.38, 1.75, 6.614], [6.755, 5.609, 5.162], [0.34, 5.368, 11.813], [4.576, 7.603, 9.383], [10.026, 8.776, 5.168], [5.055, 3.831, 5.903], [7.432, 2.715, 12.406], [5.917, 2.385, 9.646], [8.08, 2.36, 7.609], [4.423, 6.359, 10.473], [9.657, 5.358, 13.029], [0.827, 8.928, 12.154], [10.437, 7.407, 7.367], [3.345, 6.31, 11.635], [5.292, 5.45, 5.836], [2.692, 6.386, 6.186], [2.619, 0.792, 9.307], [8.342, 5.941, 8.795], [5.767, 6.273, 11.495], [9.857, 5.662, 9.426], [0.071, 2.704, 6.528], [8.96, 0.892, 5.551], [1.819, 4.571, 9.638], [1.882, 9.1, 17.733], [9.452, 6.737, 13.902], [1.072, 8.747, 10.57], [9.948, 10.167, 6.019], [8.339, 5.241, 7.354], [8.464, 3.611, 5.336], [7.251, 1.696, 8.918], [8.269, 1.455, 10.146], [1.907, 10.022, 10.017], [0.637, 4.532, 17.858], [4.161, 2.634, 6.521], [5.199, 0.071, 7.67], [8.218, 5.172, 5.735], [0.951, 0.298, 6.016], [2.693, 2.35, 5.849], [10.4, 7.28, 5.736], [2.547, 5.174, 7.28], [3.906, 0.121, 8.648], [10.11, 8.89, 9.825], [8.208, 7.57, 8.636], [5.4, 6.366, 7.202], [3.919, 6.022, 5.152], [6.625, 0.3, 8.377], [1.715, 1.569, 8.178], [3.222, 1.859, 10.41], [4.995, 1.237, 6.543], [9.597, 8.398, 8.367], [3.162, 4.442, 8.607], [3.12, 7.67, 7.08], [1.366, 6.71, 5.335], [7.378, 6.112, 11.292], [6.623, 8.068, 13.957], [1.839, 9.806, 23.843], [1.84, 6.308, 23.848], [0.27, 2.786, 20.213], [4.39, 4.748, 19.64], [1.837, 2.805, 23.844], [7.966, 7.503, 15.214], [0.298, 6.311, 20.272], [6.761, 9.679, 18.236], [9.924, 1.413, 17.576], [6.988, 0.047, 16.395], [5.217, 0.883, 18.112], [5.216, 2.75, 20.076], [4.244, 4.558, 21.834], [7.669, 0.79, 19.16], [9.493, 4.563, 21.833], [2.989, 8.056, 23.419], [5.601, 6.382, 20.153], [10.392, 9.894, 20.109], [9.497, 8.055, 21.835], [8.752, 6.089, 18.819], [2.986, 1.056, 23.416], [6.764, 1.058, 22.031], [10.006, 4.582, 19.489], [0.403, 9.806, 22.314], [5.654, 6.307, 22.318], [6.957, 6.622, 18.211], [4.246, 8.026, 19.736], [9.49, 1.062, 21.831], [1.519, 4.558, 22.029], [9.53, 9.81, 23.782], [9.528, 2.81, 23.784], [3.119, 6.386, 19.38], [9.532, 6.307, 23.79], [4.145, 10.445, 15.04], [1.605, 10.432, 16.899], [9.725, 7.964, 19.668], [6.741, 2.585, 18.633], [6.768, 4.559, 22.028], [3.661, 5.63, 15.671], [8.437, 3.255, 19.293], [6.582, 2.796, 16.673], [4.24, 1.057, 21.834], [7.091, 6.307, 23.847], [4.281, 9.808, 23.792], [2.911, 9.455, 19.041], [5.263, 1.197, 16.004], [8.235, 1.058, 23.416], [6.008, 4.674, 18.342], [4.281, 6.305, 23.787], [8.24, 8.057, 23.418], [1.524, 8.057, 22.028], [2.986, 4.555, 23.418], [7.087, 2.809, 23.845], [6.771, 8.056, 22.03], [5.65, 2.809, 22.318], [7.09, 9.806, 23.845], [9.639, 1.232, 19.541], [7.791, 8.423, 19.467], [5.652, 9.806, 22.319], [7.833, 8.19, 17.071], [5.403, 8.084, 18.111], [0.401, 2.808, 22.315], [6.75, 6.02, 16.218], [8.238, 4.558, 23.418], [1.515, 1.057, 22.027], [3.981, 0.884, 19.715], [0.403, 6.308, 22.318], [5.354, 9.763, 20.184], [5.109, 4.38, 16.279], [4.246, 8.063, 21.837], [4.277, 2.807, 23.786], [8.175, 5.17, 12.35], [3.954, 2.706, 15.929], [2.49, 1.788, 19.041], [9.015, 0.837, 15.433], [4.508, 6.503, 13.612], [10.185, 4.163, 13.97], [9.176, 8.808, 12.542], [6.071, 1.543, 14.147], [3.548, 4.273, 17.925], [3.784, 8.59, 13.341], [5.771, 4.187, 14.223], [0.976, 2.778, 13.015], [2.213, 6.022, 17.38], [5.534, 9.936, 13.24], [0.899, 1.427, 14.644], [2.127, 9.534, 14.592], [1.676, 2.35, 17.031], [4.857, 2.947, 12.099], [9.197, 9.192, 14.797], [8.015, 0.155, 12.562]]}, "structure_after_r2SCAN": {"cell_angstrom": [10.5, 10.5, 29.0], "elements": "O Si O Si O O O Si Si Si Si O O O O O O O Si O O O O O O O O Si Si O O O Si Si Si Si O O O O O Si O Si Si O O Si O O O Si Si Si O O Si O O O O O O O O O O Si Si O O Si O O O O Hf O Hf O Hf O O O O O O O Hf O O O O Hf O Hf Hf Hf Hf Hf O O O O O O O O Hf Hf O O O O O O O O Hf Hf O O Hf O Hf O O Hf O Hf O Hf O O Hf O Hf O Hf Hf O Hf O O O O O La La O Gd O O O O Gd Gd Gd O La La O O O", "tags": "11100011011101111000110011011101001011001111000111100000000100000100000112211211111112122112122122112222121111211122211212222222211211212212112211111111111111111111", "positions_angstrom": [[8.125, 7.543, 11.239], [6.153, 3.123, 13.062], [5.34, 0.57, 11.272], [8.991, 2.382, 6.255], [5.299, 9.043, 7.155], [9.316, 6.219, 5.17], [2.746, 8.332, 16.336], [8.472, 1.678, 11.655], [4.609, 7.704, 7.738], [0.793, 5.713, 10.17], [4.898, 1.991, 10.734], [0.841, 8.352, 17.956], [9.418, 9.768, 7.517], [10.029, 1.995, 11.899], [7.368, 5.301, 9.863], [1.5, 7.197, 10.033], [4.338, 5.089, 9.481], [3.86, 3.095, 8.043], [1.38, 1.75, 6.614], [6.755, 5.609, 5.162], [0.392, 5.375, 11.754], [4.584, 7.609, 9.378], [10.026, 8.776, 5.168], [5.055, 3.831, 5.903], [7.501, 2.883, 12.165], [5.941, 2.473, 9.535], [8.08, 2.36, 7.609], [4.45, 6.371, 10.473], [9.741, 5.407, 13.001], [0.941, 8.913, 12.105], [10.437, 7.407, 7.367], [3.397, 6.341, 11.66], [5.292, 5.45, 5.836], [2.692, 6.386, 6.186], [2.634, 0.815, 9.298], [8.342, 5.941, 8.795], [5.819, 6.304, 11.447], [9.88, 5.677, 9.387], [0.071, 2.704, 6.528], [8.96, 0.892, 5.551], [1.824, 4.537, 9.635], [2.064, 9.326, 17.451], [9.638, 6.804, 13.842], [1.153, 8.728, 10.522], [9.948, 10.167, 6.019], [8.339, 5.241, 7.354], [8.464, 3.611, 5.336], [7.254, 1.706, 8.876], [8.313, 1.458, 10.058], [1.918, 10.043, 9.983], [0.783, 4.716, 17.606], [4.161, 2.634, 6.521], [5.199, 0.071, 7.67], [8.218, 5.172, 5.735], [0.951, 0.298, 6.016], [2.693, 2.35, 5.849], [10.4, 7.28, 5.736], [2.547, 5.174, 7.28], [3.906, 0.121, 8.648], [10.157, 8.861, 9.823], [8.208, 7.57, 8.636], [5.4, 6.366, 7.202], [3.919, 6.022, 5.152], [6.625, 0.3, 8.377], [1.715, 1.569, 8.178], [3.234, 1.907, 10.388], [4.995, 1.237, 6.543], [9.597, 8.398, 8.367], [3.162, 4.442, 8.607], [3.12, 7.67, 7.08], [1.366, 6.71, 5.335], [7.429, 6.132, 11.279], [6.88, 8.213, 13.781], [2.035, 10.044, 23.556], [2.036, 6.547, 23.561], [0.479, 3.023, 19.947], [4.591, 4.973, 19.386], [2.033, 3.044, 23.557], [8.183, 7.661, 15.079], [0.497, 6.538, 19.99], [6.982, 9.894, 18.006], [10.122, 1.656, 17.331], [7.203, 0.251, 16.154], [5.459, 1.106, 17.892], [5.426, 2.972, 19.826], [4.44, 4.797, 21.547], [7.896, 1.007, 18.893], [9.69, 4.802, 21.546], [3.186, 8.295, 23.132], [5.806, 6.627, 19.887], [10.582, 10.121, 19.839], [9.693, 8.294, 21.548], [8.936, 6.31, 18.588], [3.182, 1.295, 23.13], [6.961, 1.297, 21.744], [10.18, 4.804, 19.237], [0.6, 10.045, 22.027], [5.851, 6.546, 22.032], [7.137, 6.847, 18.018], [4.446, 8.263, 19.458], [9.686, 1.301, 21.544], [1.715, 4.797, 21.742], [9.726, 10.049, 23.495], [9.724, 3.049, 23.497], [3.347, 6.621, 19.135], [9.728, 6.546, 23.503], [4.352, 10.612, 14.918], [1.734, 10.655, 16.633], [9.912, 8.184, 19.401], [6.954, 2.796, 18.403], [6.965, 4.798, 21.741], [3.836, 5.804, 15.5], [8.635, 3.468, 19.074], [6.772, 3.015, 16.463], [4.436, 1.296, 21.547], [7.287, 6.546, 23.56], [4.477, 10.047, 23.505], [3.126, 9.668, 18.734], [5.464, 1.398, 15.815], [8.432, 1.297, 23.129], [6.203, 4.888, 18.122], [4.477, 6.544, 23.5], [8.436, 8.296, 23.131], [1.72, 8.296, 21.741], [3.182, 4.794, 23.131], [7.284, 3.048, 23.558], [6.967, 8.295, 21.743], [5.847, 3.048, 22.031], [7.286, 10.045, 23.558], [9.847, 1.466, 19.28], [7.976, 8.637, 19.252], [5.848, 10.045, 22.032], [8.064, 8.404, 16.898], [5.616, 8.322, 17.854], [0.597, 3.047, 22.028], [6.919, 6.247, 16.033], [8.434, 4.797, 23.13], [1.711, 1.296, 21.74], [4.198, 1.109, 19.45], [0.599, 6.547, 22.031], [5.551, 9.988, 19.923], [5.3, 4.569, 16.09], [4.442, 8.302, 21.55], [4.474, 3.046, 23.499], [8.234, 5.255, 12.381], [4.168, 2.904, 15.746], [2.704, 1.966, 18.758], [9.251, 1.011, 15.204], [4.662, 6.777, 13.562], [10.274, 4.173, 13.881], [9.24, 8.913, 12.385], [6.215, 1.771, 13.975], [3.726, 4.477, 17.715], [3.955, 8.827, 13.117], [5.905, 4.399, 14.034], [1.155, 2.979, 12.695], [2.348, 6.248, 17.163], [5.758, 10.113, 13.129], [1.22, 1.613, 14.34], [2.279, 9.793, 14.328], [1.884, 2.582, 16.757], [4.914, 3.092, 11.969], [9.422, 9.337, 14.626], [8.121, 0.326, 12.509]]}, "run_times": ["melt and quench of 2 cells with the learned potential PET-MAD, 64 runs (164 atoms): 2,233 to 5,214 s each on 4 vCPUs (AMD EPYC, Intel Xeon).", "r²SCAN relaxation in VASP, 128 runs (164 atoms): 1,324 to 6,794 s each on 16 vCPUs (AMD EPYC, Intel Xeon).", "HSE06 single point in VASP, 4 runs (164 atoms): 1,535 to 2,508 s each on 16 vCPUs (AMD EPYC)."]}